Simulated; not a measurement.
{"formula": "Pd14InGa", "space_group": "P4/mmm", "property": "plasma frequency and Fermi velocity", "method": {"name": "r²SCAN", "program": "The DFT code and BoltzTraP2 26.3.1", "known_error": "In our tests on 28 metals, its plasma frequencies missed the measured ones by 13% in the median and were mostly too high, most of all in the magnets Fe and FeSn, at 1.7 and 2.6 times the measured."}, "notes": ["BoltzTraP2 interpolated the bands from 10115 irreducible k-points. The sums over the Fermi surface are at 300 K, without spin–orbit coupling. The plasma frequency is Drude's, unscreened. All electrons are taken to have one mean free path λ, which isn't calculated. Correlations that make electrons heavier are left out."], "structure": {"cell": {"a": 5.592, "c": 7.728}, "sites": [["Pd", "1a", 0, 0, 0], ["Pd", "1c", 0.5, 0.5, 0], ["Pd", "2e", 0, 0.5, 0.5], ["Pd", "2f", 0, 0.5, 0], ["Pd", "8r", 0.2532, 0.2532, 0.2527], ["In", "1b", 0, 0, 0.5], ["Ga", "1d", 0.5, 0.5, 0.5]], "relaxed_in": "r²SCAN", "starting_structure": "a calculated one from the Alexandria database"}, "values": {"plasma_frequency_eV": 4.58, "rms_fermi_velocity_1e5_m_per_s": 3.45, "resistivity_times_mean_free_path_1e-16_ohm_m2": 9.67, "lowest_plasma_frequency_eV": 4.3, "highest_plasma_frequency_eV": 4.72, "resistivity_times_mean_free_path_along_best_axis_1e-16_ohm_m2": 9.28, "resistivity_times_mean_free_path_along_worst_axis_1e-16_ohm_m2": 10.5}, "ground_state": {"method": "r²SCAN", "program": "dft", "energy_above_hull_meV_per_atom": 17, "magnetic_order": "none"}, "notes_on_the_results": {"notes": ["The plasma frequency is 4.72 eV in the ab plane and 4.30 along c, with a root mean square of 4.58. On their own k-mesh, these sums have 1.02 states per eV and atom at the Fermi level.", "The resistivity times λ is 9.28 × 10⁻¹⁶ Ω m² in the ab plane and 10.5 along c, with a harmonic mean of 9.67."]}, "run_times": {"this_property": ["r²SCAN single point with band energies, 39 runs (16 atoms, 245 k-points): from 11 s (bands at 40 k-points) to 68 s (bands at 562 k-points) on 16 vCPUs, summing to 28 min.", "BoltzTraP2, band interpolation and Boltzmann transport, 5 runs (16 atoms, 18 bands): from 7 s (40 irreducible k-points) to 23 s (1,404 irreducible k-points) on 4 vCPUs (AMD EPYC), summing to 56 s.", "BoltzTraP2, band interpolation and Boltzmann transport, 2 runs (16 atoms, 18 bands): 76 s (3,756 irreducible k-points) and 8.3 min (10,115 irreducible k-points) on 32 vCPUs.", "Together these used 13 vCPU-hours."]}}